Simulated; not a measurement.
{"formula": "Sr2Pd6BiP", "space_group": "Pmmn", "property": "Bader charges", "method": {"name": "r²SCAN, with Bader's analysis of the density", "program": "our DFT code", "known_error": "In our tests on over 100 crystals, our DFT code's and VASP's mean charges of an element differed by 0.01 e in the median, and by about 0.3 e at most, in perchlorates, where our DFT code's match a calculation with all the electrons."}, "notes": ["Sites are numbered by element in the order of the structure's list, and are given only where an element's atoms differ by 0.05 e or more.", "A Bader charge is not an oxidation state: in a salt it's usually smaller, and in an alloy it also counts how the atoms share the space.", "Our own script averages the atoms' charges, and gives any maximum of the density on a bond between two like atoms of a non-metal or metalloid to those atoms.", "Electrons between the atoms, as in an electride, count as an atom's unless the density has a maximum there.", "The values leave out spin–orbit coupling."], "structure": {"origin_choice": 2, "cell": {"a": 5.73, "b": 8.931, "c": 8.349}, "sites": [["Sr", "4e", 0.25, 0.5093, 0.229], ["Pd", "4e", 0.25, 0.5061, 0.608], ["Pd", "4f", 0.0046, 0.25, 0.5003], ["Pd", "4f", 0.5138, 0.25, 0.0555], ["Bi", "2a", 0.25, 0.25, 0.7905], ["P", "2b", 0.25, 0.75, 0.7187]], "relaxed_in": "r²SCAN", "starting_structure": "a calculated one from the Alexandria database"}, "values": {"mean_charges_e": {"Sr": 1.44, "Pd": -0.44, "Bi": -0.12, "P": -0.11}, "charges_of_unlike_sites_e": {"Pd1": -0.4, "Pd2": -0.34, "Pd3": -0.58}, "mean_basin_volumes_Å3": {"Sr": 19.1, "Pd": 22.0, "Bi": 28.2, "P": 15.2}}, "ground_state": {"method": "r²SCAN", "program": "our DFT code", "energy_above_hull_meV_per_atom": 37, "magnetic_order": "none"}, "run_times": {"this_property": ["Our DFT code, r²SCAN single point with Bader charges (20 atoms, 210 k-points): 63 s on 16 vCPUs (Intel Xeon)."]}}